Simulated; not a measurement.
{"what": "The passage of one Cs atom through monolayer 1T-PtSe₂ with no defect.", "series": ["Metals through monolayer 1T-PtSe₂ with no defect (the metal changes)", "Cs through openings in monolayer 1T-PtSe₂ (the opening changes)", "Cs through sheets with no defect (the sheet changes)"], "method": "Plane-wave PAW DFT in our DFT code, with a smooth cutoff about 570 eV, Gaussian smearing of 0.01 eV, a dipole correction and a search for lower electronic states at each minimum and top. Structures, and every value that names no other method, are from r²SCAN+rVV10 on Γ alone, at its own lattice constant. The values of HSE06+rVV10, rev-vdW-DF2, RPBE are single points at those structures, and not their own minima or saddles. HSE06's rVV10 has our DFT code's own fitted damping. RPBE has no dispersion. Each value under energies includes the change that r²SCAN+rVV10 gave on a Γ-centred 3×3 k-mesh. The periodic cell is neutral, with one guest, and the sheet free-standing, with no substrate, metal film or field. Energies are static, with no zero-point or thermal terms, and with collinear spin and no spin–orbit coupling.", "search": "The learned potential PET-MAD-S 1.6 proposed the structures: it dropped the atom on up to ten spots of each face (or of one, where they're alike) and put it at 16 random places in the sheet, all within 2.4 Å of the cell's middle, and relaxed 6 ways through, of which 3 had their minima relaxed in DFT. The minima and tops given here were then relaxed in r²SCAN+rVV10, with every atom free and the cell fixed, the tops by a climbing elastic band. The atom was also dropped on any of the usual sites that those lacked in r²SCAN+rVV10 itself. The path is the lowest over all those hops, which may be joined through copies by symmetry. Hops that looked far lower than the highest weren't climbed. No path was tried on which the atom stays behind in place of one of the sheet's, so a lower route may exist. The landings and the path were chosen on the coarser k-mesh. In choosing the deepest minimum, one more within 0.15 eV of the lowest was also compared on the finer one.", "lab_check": "The barriers are unchecked, as we found no measured one for a metal's passage through a known opening. Against related measurements, mostly on supported sheets or bulk crystals, r²SCAN+rVV10 missed two of our marks. Taking a top under the free atom's energy plus 0.3 eV as passable, it gave 4 of 5 reported outcomes (3 of them inferred with DFT's help), but not the only one that was blocked, Au at bilayer silica. For K on graphene it gave a binding 46% (0.46 eV) stronger, and a height just over 7% lower, than those on graphite, against marks of 25% and 7%. It met our marks on 6 bond lengths in graphene's holes (1.2% off on average; 4 are EXAFS fits of N-doped carbon powders) and on adatoms' sites and magnetism (5 of 6 right, but not Co's site).", "known_errors": "The search can miss a lower path or minimum. A second one, with other random starts and twice the effort, moved 5 of 58 random cases' barriers by over 0.1 eV: one down by 0.4 eV (53%), and four up by 8 to 14%. Another learned potential led DFT to a barrier over 0.1 eV lower in 2 of 27 (by 4 to 5%), and to such a deeper minimum in 1 of 28 (by 7% of its binding). Cells about twice as large moved 10 barriers by 0.05 eV on average (1.5% of their mean, but 45% of the smallest), and their binding energies by up to 7%, though the cases that depend most on the k-mesh weren't among them. In 4 cases VASP, on the same structures, differed by up to 0.02 eV in the barrier (at most 8%) and up to 0.13 eV in the binding energy (29% of that one).", "definitions": "A minimum counts if the guest has pulled none of the sheet's atoms from its place, or else only where no other was found. A landing is the lowest such one that an atom dropped from that side relaxed into, which can lie within the sheet, or at which the proposed paths stopped at over 1.8 Å from the middle on that side, if the way from there has the same top. A barrier is the path's top over that landing, so it leaves out the energy to get away again afterwards. The binding energy is the free atom's and the empty sheet's, less that of the deepest minimum that counts, which needn't lie on the path. A height is over the sheet's middle plane, as that lies about the atom. The solid metal is bcc Cs.", "doubts": ["Some of these results are doubtful; see the notes after them."], "empty_sheet": {"cell": "Pt16Se32", "unstrained_lattice_constant_A": 3.684, "faces_are_alike": true, "widest_straight_channel_radius_to_the_nuclei_A": 1.22, "cell_moment_muB": {"r²SCAN+rVV10": 0.0, "HSE06+rVV10": 0.0, "rev-vdW-DF2": 0.0, "RPBE": 0.0}, "highest_filled_and_lowest_empty_level_from_the_upper_vacuum_eV": {"r²SCAN+rVV10": [-5.87, -4.3], "HSE06+rVV10": [-6.06, -4.14]}}, "free_atom_moment_muB": {"r²SCAN+rVV10": 1.0, "HSE06+rVV10": 1.0, "rev-vdW-DF2": 1.0, "RPBE": 1.0}, "energies": {"barrier_from_above_eV": {"r²SCAN+rVV10": 6.38, "HSE06+rVV10": 6.39, "rev-vdW-DF2": 5.63, "RPBE": 5.64}, "binding_energy_eV": {"r²SCAN+rVV10": 2.22, "HSE06+rVV10": 2.14, "rev-vdW-DF2": 1.95, "RPBE": 1.55}, "top_over_the_free_atom_eV": {"r²SCAN+rVV10": 4.16, "HSE06+rVV10": 4.25, "rev-vdW-DF2": 3.68, "RPBE": 4.09}, "deepest_minimum_over_the_solid_metal_eV": {"r²SCAN+rVV10": -1.44}, "top_over_the_solid_metal_eV": {"r²SCAN+rVV10": 4.94}}, "agreement": {"barrier_from_above": "The 4 functionals span 0.76 eV (12% of r²SCAN+rVV10's value), and agree on the sign.", "binding_energy": "The 4 functionals span 0.67 eV (30% of r²SCAN+rVV10's value), and agree on the sign.", "top_over_the_free_atom": "The 4 functionals span 0.57 eV (14% of r²SCAN+rVV10's value), and agree on the sign."}, "rates": {"about": "log₁₀ of the passages a second of an atom at the upper landing, by Arrhenius's law with an assumed, and not calculated, attempt frequency of 10¹³ per second. It leaves out getting away on the far side, and the atom's leaving by easier ways.", "at_100_C": {"r²SCAN+rVV10": -73.2, "HSE06+rVV10": -73.3, "rev-vdW-DF2": -63.0, "RPBE": -63.2, "spread_in_decades": 10.3}, "at_400_C": {"r²SCAN+rVV10": -34.8, "HSE06+rVV10": -34.8, "rev-vdW-DF2": -29.2, "RPBE": -29.2, "spread_in_decades": 5.7}}, "landing_from_above": {"height_A": 4.2, "nearest_neighbours_A": {"Se": [3.55, 3.55, 3.55]}, "guest_hirshfeld_moment_muB": 0.04, "guest_bader_charge_e": 0.87, "largest_move_of_a_sheet_atom_A": 0.07, "cell_moment_muB": {"r²SCAN+rVV10": 1.0, "HSE06+rVV10": 1.0, "rev-vdW-DF2": 1.0, "RPBE": 1.0}, "about_the_moments": "On the finer k-mesh r²SCAN+rVV10 gives the cell 0.78 μB, so these moments, and the splitting of any levels, come partly from the coarser one.", "highest_filled_and_lowest_empty_level_from_the_upper_vacuum_eV": {"r²SCAN+rVV10": [-3.13, -2.9], "HSE06+rVV10": [-3.3, -2.76]}}, "top_of_the_path": {"height_A": 0.44, "nearest_neighbours_A": {"Pt": [3.1, 3.42, 3.46, 3.78, 3.84], "Se": [3.13, 3.14, 3.35, 3.54, 3.58, 3.75]}, "guest_hirshfeld_moment_muB": 0.03, "guest_bader_charge_e": 0.74, "sheet_bonds_opened": ["Pt–Se from 2.51 to 5.17 Å", "Pt–Se from 2.51 to 4.71 Å", "Pt–Se from 2.51 to 3.11 Å", "Pt–Se from 2.51 to 3.25 Å", "Pt–Se from 2.51 to 5.52 Å", "Pt–Se from 2.51 to 5.34 Å"], "sheet_bonds_made": ["Se–Se from 3.68 to 2.39 Å", "Pt–Pt from 3.68 to 2.75 Å", "Pt–Se from 4.46 to 2.62 Å"], "largest_move_of_a_sheet_atom_A": 2.53, "cell_moment_muB": {"r²SCAN+rVV10": 1.0, "HSE06+rVV10": 1.0, "rev-vdW-DF2": 1.0, "RPBE": 1.0}, "highest_filled_and_lowest_empty_level_from_the_upper_vacuum_eV": {"r²SCAN+rVV10": [-5.33, -5.09], "HSE06+rVV10": [-5.53, -5.0]}, "energy_of_bending_the_sheet_alone_eV": 6.91}, "path": {"about": "From above to below, in r²SCAN+rVV10, without the finer mesh. Energies count from the landing from above, and the images' include the smearing's entropy.", "steps": [{"minimum_eV": 0.0, "height_A": 4.2, "nearest_neighbours_A": {"Se": [3.55, 3.55, 3.55]}}, {"hop": "climbed", "top_eV": 6.12, "images_height_A": [4.12, 3.7, 0.44, -1.82, -3.29, -3.75, -3.81, -4.13, -4.05], "images_eV": [-0.01, 4.04, 6.12, 4.21, 2.28, 2.18, 2.19, 0.06, 0.04], "images_cell_moment_muB": [1.0, 1.0, 1.0, 1.0, 1.0, 1.0, 1.0, 1.0, 1.0]}, {"minimum_eV": 0.04, "height_A": -4.05, "nearest_neighbours_A": {"Se": [3.43, 3.5, 3.51]}}, {"hop": "not climbed, as it looked far lower than the highest"}, {"minimum_eV": 0.0, "height_A": -4.2, "nearest_neighbours_A": {"Se": [3.55, 3.55, 3.55]}}], "higher_paths_tops_eV": [7.15, 7.31]}, "structures": {"about": "Cartesian positions in Å, from r²SCAN+rVV10, of the guest and of 24 of the sheet's atoms about its way.", "cell": [[14.737, 0.0, 0.0], [-7.368, 12.763, 0.0], [0.0, 0.0, 17.0]], "empty": ["Pt -0.92 1.60 0.00", "Se 0.92 0.53 1.33", "Se -0.92 -0.53 -1.33", "Se -0.92 3.72 1.33", "Se -2.76 2.66 -1.33", "Pt 0.92 -1.60 0.00", "Se 2.76 -2.66 1.33", "Se 0.92 -3.72 -1.33", "Pt 2.76 1.60 0.00", "Se 2.76 -0.53 -1.32", "Se 0.92 2.66 -1.33", "Se -6.45 0.53 1.33", "Pt -4.61 -4.79 0.00", "Se -2.76 -5.85 1.32", "Pt -6.45 -1.60 0.00", "Se -4.61 -2.66 1.32", "Pt -4.61 1.60 0.00", "Se -2.76 0.53 1.33", "Se -4.61 -0.53 -1.33", "Se -4.61 3.72 1.33", "Pt -0.92 -4.79 0.00", "Pt -2.76 -1.60 0.00", "Se -0.92 -2.66 1.33", "Se -2.76 -3.72 -1.33"], "landing_from_above": ["Cs -0.92 -0.53 4.21", "Pt -0.92 1.60 0.00", "Se 0.90 0.52 1.34", "Se -0.92 -0.53 -1.33", "Se -0.92 3.72 1.33", "Se -2.76 2.66 -1.33", "Pt 0.92 -1.60 0.00", "Se 2.76 -2.66 1.33", "Se 0.93 -3.72 -1.33", "Pt 2.78 1.60 -0.02", "Se 2.76 -0.54 -1.33", "Se 0.91 2.66 -1.33", "Se -6.45 0.54 1.32", "Pt -4.60 -4.79 0.00", "Se -2.76 -5.85 1.32", "Pt -6.45 -1.59 0.00", "Se -4.60 -2.66 1.33", "Pt -4.62 1.60 -0.02", "Se -2.74 0.52 1.34", "Se -4.60 -0.54 -1.33", "Se -4.61 3.72 1.32", "Pt -0.92 -4.80 -0.02", "Pt -2.77 -1.60 0.00", "Se -0.92 -2.63 1.34", "Se -2.77 -3.72 -1.33"], "top_of_the_path": ["Cs -2.26 -1.29 0.54", "Pt -0.84 1.81 0.31", "Se 1.00 0.58 1.50", "Se -2.26 -1.96 -2.93", "Se -0.87 3.98 1.53", "Se -2.65 2.71 -1.17", "Pt 1.17 -1.62 0.28", "Se 2.98 -2.73 1.52", "Se 1.10 -3.63 -1.23", "Pt 2.81 1.65 0.10", "Se 2.72 -0.45 -1.23", "Se 0.93 2.62 -1.22", "Se -6.41 0.56 1.33", "Pt -4.69 -4.77 -0.04", "Se -2.73 -5.71 1.24", "Pt -6.50 -1.52 -0.06", "Se -5.04 -2.87 1.54", "Pt -4.54 1.71 0.12", "Se -2.75 1.49 1.91", "Se -4.92 -0.22 -1.61", "Se -4.59 3.81 1.39", "Pt -0.75 -4.77 0.02", "Pt -4.15 -2.56 -1.58", "Se -0.08 -3.12 1.84", "Se -2.30 -4.12 -1.92"]}, "notes_on_the_results": {"doubts": ["The finer k-mesh moved r²SCAN+rVV10's barrier from 6.12 to 6.38 eV, so it probably depends on the cell's size too. On that mesh the guest leaves a band partly filled, which at this coverage costs an energy that a lone atom wouldn't pay."]}, "run_times": ["relaxation with r²SCAN+rVV10 in our DFT code (3 atoms): 9 s on 8 vCPUs (AMD EPYC).", "starting structures, relaxed by the learned potential PET-MAD-S 1.6 (48 atoms): 30 s on 4 vCPUs (AMD EPYC).", "r²SCAN+rVV10 relaxations in our DFT code, with searches for lower electronic states, 9 runs (48 to 49 atoms): 60 to 1,515 s each on 16 vCPUs (AMD EPYC, Intel Xeon).", "a search for resting places and paths, by the learned potential PET-MAD-S 1.6 (49 atoms): 1,224 s on 8 vCPUs (AMD EPYC).", "r²SCAN+rVV10 climbing elastic band in our DFT code, with a search for lower electronic states at its top, 3 runs (49 atoms): 1,372 to 4,565 s each on 16 vCPUs (AMD EPYC, Intel Xeon).", "single points in our DFT code, with searches for lower electronic states, by r²SCAN+rVV10, rev-vdW-DF2, RPBE, 5 runs (1 to 49 atoms): 45 to 2,205 s each on 16 vCPUs (AMD EPYC, Intel Xeon 6975P-C).", "HSE06+rVV10 single point in our DFT code, started from r²SCAN+rVV10's, with searches for lower electronic states, 4 runs (1 to 49 atoms): 14 to 44 s each on one H100.", "single points in our DFT code, with searches for lower electronic states, by r²SCAN+rVV10 (48 atoms): 129 s on 16 vCPUs (AMD EPYC).", "r²SCAN+rVV10 relaxation of the solid metal in our DFT code (1 atoms): 14 s on 8 vCPUs (AMD EPYC)."]}